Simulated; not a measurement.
{"formula": "C4H6CdClN3O3S", "space_group": "P-1", "property": "surface energy and band edges", "of": {"face": "(1 0 -2)", "termination": "H (out of O2H), with 2 O (out of O2H) at 0.53 Å and C at 1.06 Å beneath it as cut"}, "method": {"name": "r²SCAN+rVV10 on a slab, with HSE06 for the band edges that are marked so", "program": "dft", "known_error": "In our tests on ten faces, ionisation energies were on average 0.4 eV off in HSE06 and 0.8 in r²SCAN, and up to 1.1 and 1.7 too low (MgO), and seven faces' affinities 0.3 and 0.4 eV off on average, and up to 0.9 and 1.2; the surface energy is untested."}, "notes": ["The band edges are the crystal's own, and leave out the face's states in the gap.", "Layers, chains or molecules can stay where the learned potential left them, with forces under the limit, so the outer atoms' moves are unsure.", "The cut isn't flat, but goes round some atoms.", "The cut breaks 3.8 Cd–O (2.33 to 2.34 Å) bonds per nm², for the two new faces together.", "The slab is bare and stoichiometric. A learned potential (PET-OMat) chose its cut and starting positions, from which r²SCAN+rVV10 relaxed it, with its middle held. A reconstruction may have been missed.", "The remaining notes are on the crystal's structure and ground state.", "The gap in r²SCAN+rVV10 is typically 20 to 30% too narrow, by our tests."], "values": {"surface_energy_J_per_m2": 0.32, "ionisation_energy_eV": 7.53, "electron_affinity_eV": 2.37, "ionisation_energy_hse06_eV": 8.14, "electron_affinity_hse06_eV": 1.86, "gap_at_face_eV": 3.87, "filled_surface_states_above_valence_top_eV": 1.05, "empty_surface_states_below_conduction_bottom_eV": 0.23, "tensile_surface_stress_averaged_over_directions_N_per_m": 0.3, "outer_atoms_move_out_from_slab_middle_A": {"H": 0.02}}, "structure": {"cell": {"a": 6.118, "b": 7.914, "c": 8.504, "alpha": 94.52, "beta": 102.26, "gamma": 91.86}, "sites": [["Cd", "1a", 0, 0, 0], ["Cd", "1c", 0, 0.5, 0], ["C", "2i", 0.1672, 0.3068, 0.4414], ["C", "2i", 0.2013, 0.1874, 0.5744], ["C", "2i", 0.445, 0.9193, 0.268], ["C", "2i", 0.4558, 0.6468, 0.259], ["O", "2i", 0.1215, 0.8864, 0.7741], ["O", "2i", 0.1366, 0.5764, 0.7774], ["O", "2i", 0.2643, 0.7215, 0.5695], ["N", "2i", 0.2591, 0.8557, 0.1721], ["N", "2i", 0.2659, 0.6829, 0.1667], ["N", "2i", 0.428, 0.2078, 0.6741], ["H", "2i", 0.0836, 0.21, 0.653], ["H", "2i", 0.1791, 0.0553, 0.5246], ["H", "2i", 0.1885, 0.4397, 0.4892], ["H", "2i", 0.28, 0.2844, 0.3589], ["H", "2i", 0.4959, 0.0521, 0.2953], ["H", "2i", 0.4856, 0.4789, 0.724], ["S", "2i", 0.1105, 0.7219, 0.6792], ["Cl", "2i", 0.2836, 0.2585, 0.0346]], "relaxed_in": "r²SCAN+rVV10", "starting_structure": "a measured one from the Crystallography Open Database", "slab": {"atoms": 190, "thickness_A": 19.0, "surface_cell": {"a": 7.91, "b": 13.34, "gamma": 94.6}}}, "ground_state": {"method": "r²SCAN+rVV10", "program": "dft", "energy_above_hull_meV_per_atom": 205, "magnetic_order": "none"}, "run_times": {"this_property": ["The learned potential PET-OMat, first guess at the structure, which DFT may not use (38 atoms): 13 s on 4 vCPUs (Intel Xeon).", "The learned potential PET-OMat, screening and relaxations of candidate slabs, 4 runs: from 2.8 min (at most 128 atoms, 1 face) to 11 min (at most 128 atoms, 13 faces) on 16 vCPUs (AMD EPYC), summing to 24 min.", "r²SCAN+rVV10 relaxation in a fixed cell, 2 runs (6 k-points, cell with vacuum): 28 s (76 atoms, 6 steps) and 1.9 min (114 atoms, 10 steps) on 16 vCPUs.", "r²SCAN+rVV10 relaxation in a fixed cell (76 atoms, 6 k-points, cell with vacuum, 10 steps): 7 s on one H100 GPU.", "r²SCAN+rVV10 single point (114 atoms, 6 k-points, cell with vacuum): 4 s on one H100 GPU.", "r²SCAN+rVV10 single point, 5 runs: from 18 s (38 atoms, 42 k-points) to 2.9 min (76 atoms, 12 k-points, cell with vacuum) on 4 vCPUs, summing to 5.1 min.", "r²SCAN+rVV10 relaxation in a fixed cell, 2 runs (6 k-points, cell with vacuum): 1.7 min (114 atoms, 8 steps) and 4.2 min (190 atoms, 10 steps) on 16 vCPUs (Intel Xeon).", "r²SCAN+rVV10 single point, 5 runs (cell with vacuum): from 19 s (76 atoms, 4 k-points) to 1.8 min (190 atoms, 6 k-points) on 16 vCPUs (Intel Xeon), summing to 4.7 min.", "r²SCAN+rVV10 single point with band energies, 4 runs: from 10 s (38 atoms, 18 k-points, bands at 1 k-point) to 3.4 min (190 atoms, 6 k-points, bands at 17 k-points, cell with vacuum) on 16 vCPUs (Intel Xeon), summing to 5.2 min.", "HSE06 single point with band energies (38 atoms, 18 k-points, bands at 1 k-point): 19 s on 16 vCPUs (AMD EPYC).", "HSE06 single point, 2 runs (cell with vacuum): 1.7 min (76 atoms, 4 k-points) and 2.1 min (114 atoms, 2 k-points) on 16 vCPUs (Intel Xeon).", "Together these used 13 vCPU-hours and 11 s of an H100.", "These runs were for 3 cuts of its faces together."]}}